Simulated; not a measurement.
{"formula": "Ge", "space_group": "Fd-3m", "property": "a dopant's or impurity's charge states, levels and formation energy", "of": {"defect": "Ru on Ge's site"}, "series": ["Guests on Ge's site in Ge (Fd-3m)", "Ru on Ge's site in different crystals"], "results": {"r²SCAN": {"method": {"name": "r²SCAN supercell at one k-point, searched from several starting structures in PBEsol, corrected for its size, and set against HSE06's band edges, with the energies of the states that are stable or nearly so from a larger supercell of 128 atoms at four k-points", "program": "VASP 6.6.1 for the supercells and the alignment of the band edges, and our DFT code for the host's permittivities, gap in HSE06 and competing phases, with our own scripts for the search, the relaxations and the size correction", "known_error": "As it's run here, against 33 measured levels of 4d and 5d metals on a site (21 in Si or Ge), this method was 0.18 eV off on average, or 14% of the gap (35% at worst), and mostly too high, where guessing mid-gap is 26% off. Any that it didn't find in the gap (5) count as at its edge. That passed our mark. For impurities of all sorts it missed our pass mark in Ge, since it lacked over a fifth of the levels and it often mistook the change from one guest to another: 29 levels were 24% of the gap off on average, and mostly too high. The tests of the method as it's run here weren't blind: the calculation, and our rules for which values count, were refined after results on those cases had been seen, though nothing was fitted to them. Formation energies were checked only for 8 interstitial 3d metals in Si, and were 0.43 eV (16%) from measured ones on average, and mostly too low.", "formation_energies": "They are VASP's, all raised by 0.01 eV, which is our DFT code's difference from it on single points at a charge of 0, each with its own elements. That is because VASP's PAW files here are lighter."}, "values": {"host_band_gap_in_HSE06_eV": 0.76, "stable_charges": [0, -1], "further_charges_may_be_stable": true, "transition_levels": [{"charges": "0/-1", "above_valence_band_eV": 0.58, "below_conduction_band_eV": 0.18}], "formation_energy_with_fermi_level_at_valence_band_top_eV": {"0": 2.0, "-1": 2.58, "-2": 3.46, "-3": 5.08}, "formation_energy_with_fermi_level_in_mid_gap_eV": 2.0, "growth_for_these_energies": {"favours_the_defect": "most", "chemical_potentials_from_elements_at_0_K_eV": {"Ru": -0.82, "Ge": 0.0}, "in_equilibrium_with": ["solid Ru₂Ge₃ from the Materials Project"]}, "unpaired_electrons": {"0": 0, "-1": 1}, "capture_of_a_carrier": {"check_of_the_relaxation_energy": {"method": "r²SCAN in VASP, on its own structures, corrected for each cell's size", "in_the_first_supercell_at_one_k_point_eV": 0.17, "in_128_atoms_with_four_k_points_eV": 0.04, "note": "If the defect's level is nearly degenerate, those four can hide a real Jahn–Teller distortion, and that cell's value may itself be too low."}, "doubt": "In r²SCAN a larger supercell with four k-points makes the relaxation energy 76% lower. If the defect's level is nearly degenerate, those four can hide a real Jahn–Teller distortion, and that cell's value may itself be too low. Neither cell's value is known to be right. This capture's own is the first cell's, so it and the distance, Huang–Rhys factor, barrier and emission that go with it can't be trusted. The zero-phonon line doesn't depend on it.", "charge_before": -1, "captures": "hole", "zero_phonon_line_eV": 0.58, "relaxation_energy_eV": 0.17, "mean_phonon_energy_meV": 21, "huang_rhys_factor": null, "classical_barrier_to_nonradiative_capture_eV": null, "emission_peak_if_radiative_eV": null, "emission_width_at_300_K_eV": null}}, "bader_charges": {"method": "Bader's partition of r²SCAN's density in our DFT code, on VASP's structures and spins, in units of e. They are usually much smaller than formal charges.", "by_the_cell's_charge": {"0": {"guest": -0.31, "atom_that_it_replaces": 0.0, "nearest_neighbours": [{"element": "Ge", "count": 4, "mean_charge": 0.09, "in_the_perfect_crystal": 0.0}]}, "−1": {"guest": -0.37, "atom_that_it_replaces": 0.0, "nearest_neighbours": [{"element": "Ge", "count": 4, "mean_charge": 0.08, "in_the_perfect_crystal": 0.0}]}}}, "second_code": {"method": "Our DFT code repeated the stable states in r²SCAN as single points on VASP's structures and spins, with its own PAW files and its own energies of the elements. It then searched each for a lower electronic state, with the spin free and the atoms held. The structures, the band edges, any change in a larger supercell and any hydrogen-like estimate are taken from the first calculation, so those aren't checked.", "levels_above_valence_band": {"(0/−1)": {"VASP_eV": 0.58, "dft_eV": 0.56, "difference_as_percent_of_the_gap": -1.8}}, "formation_energy_from_the_elements_in_mid_gap": {"VASP_eV": 1.17, "dft_eV": 1.18, "difference_as_percent": 1.3}, "search_by_charge": {"0": "It found no state more than 0.05 eV lower.", "−1": "It found no state more than 0.05 eV lower."}}, "g0w0": {"method": "Our DFT code ran G₀W₀ from r²SCAN, without spin–orbit coupling, on the host's own cell, with a k-mesh of 4×4×4, and on the defect's closed shells, with the supercell's 54 sites and one k-point. A closed shell's quasiparticle gives the level with the atoms held, and our own code corrects that for the cell's size, taking its charge as a point. VASP's energy of the relaxation that follows is added where an electron leaves, and subtracted where one arrives. A level that takes several electrons at once is the mean of its steps. These levels weren't converged in the cell's size or checked against measurements, and a d or f level can depend strongly on the functional from which G₀W₀ starts.", "host's_gap_eV": 0.74, "levels": {"(0/−1)": {"r²SCAN's_level_as_percent_of_HSE06's_gap": 76, "G₀W₀'s_level_above_its_valence_band_eV": 0.66, "as_percent_of_its_gap": 89, "steps": [{"from_charge": 0, "to_charge": -1, "G₀W₀'s_level_with_the_atoms_held_eV": 0.72, "r²SCAN's_relaxation_energy_eV": 0.19, "change_in_a_larger_supercell_eV": 0.13}]}}}}, "HSE06": {"method": {"name": "HSE06 supercell at one k-point, with the atoms relaxed from where r²SCAN left them after a search in PBEsol, and corrected for its size, with r²SCAN's changes of energy in a larger supercell of 128 atoms at four k-points", "program": "Our DFT code, after the semilocal runs in VASP 6.6.1, with our own scripts for the search, the relaxations and the size correction", "known_error": "As it's run here, against 33 measured levels of 4d and 5d metals on a site (21 in Si or Ge), this method was 0.12 eV off on average, or 10% of the gap (32% at worst), and mostly too high, where guessing mid-gap is 26% off. Any that it didn't find in the gap (6) count as at its edge. That passed our mark. For impurities of all sorts it missed our pass mark in Ge, since it lacked over a fifth of the levels and it often mistook the change from one guest to another: 30 levels were 24% of the gap off on average, and mostly too high. The tests of the method as it's run here weren't blind: the calculation, and our rules for which values count, were refined after results on those cases had been seen, though nothing was fitted to them."}, "values": {"host_band_gap_eV": 0.76, "stable_charges": [0, -1], "further_charges_may_be_stable": true, "transition_levels": [{"charges": "0/-1", "below_conduction_band_eV": 0.19}], "capture_of_a_carrier": {"check_of_the_relaxation_energy": {"method": "r²SCAN in VASP, on its own structures, corrected for each cell's size", "in_the_first_supercell_at_one_k_point_eV": 0.17, "in_128_atoms_with_four_k_points_eV": 0.04, "note": "If the defect's level is nearly degenerate, those four can hide a real Jahn–Teller distortion, and that cell's value may itself be too low."}, "doubt": "In r²SCAN a larger supercell with four k-points makes the relaxation energy 76% lower. If the defect's level is nearly degenerate, those four can hide a real Jahn–Teller distortion, and that cell's value may itself be too low. Neither cell's value is known to be right. This capture's own is the first cell's, so it and the distance, Huang–Rhys factor, barrier and emission that go with it can't be trusted. The zero-phonon line doesn't depend on it.", "charge_before": -1, "captures": "hole", "relaxation_energy_eV": 0.22, "mean_phonon_energy_meV": 22, "huang_rhys_factor": null, "classical_barrier_to_nonradiative_capture_eV": null, "emission_peak_if_radiative_eV": null, "emission_width_at_300_K_eV": null}}}, "DD-RSH-CAM": {"method": {"name": "DD-RSH-CAM supercell at one k-point, with the atoms relaxed from where r²SCAN left them after a search in PBEsol, and corrected for its size, with r²SCAN's changes of energy in a larger supercell of 128 atoms at four k-points", "program": "Our DFT code, after the semilocal runs in VASP 6.6.1, with our own scripts for the search, the relaxations and the size correction", "known_error": "As it's run here, against 31 measured levels of 4d and 5d metals on a site (21 in Si or Ge), this method was 0.17 eV off on average, or 13% of the gap (32% at worst), and mostly too high, where guessing mid-gap is 25% off. Any that it didn't find in the gap (6) count as at its edge. That passed our mark. It gave no value for 2 more. For impurities of all sorts it missed our pass mark in Ge, since it lacked over a fifth of the levels and it often mistook the change from one guest to another: 30 levels were 23% of the gap off on average, and mostly too high. The tests of the method as it's run here weren't blind: the calculation, and our rules for which values count, were refined after results on those cases had been seen, though nothing was fitted to them."}, "values": {"host_band_gap_eV": 0.71, "stable_charges": [0, -1], "further_charges_may_be_stable": true, "transition_levels": [{"charges": "0/-1", "below_conduction_band_eV": 0.18}], "capture_of_a_carrier": {"check_of_the_relaxation_energy": {"method": "r²SCAN in VASP, on its own structures, corrected for each cell's size", "in_the_first_supercell_at_one_k_point_eV": 0.17, "in_128_atoms_with_four_k_points_eV": 0.04, "note": "If the defect's level is nearly degenerate, those four can hide a real Jahn–Teller distortion, and that cell's value may itself be too low."}, "doubt": "In r²SCAN a larger supercell with four k-points makes the relaxation energy 76% lower. If the defect's level is nearly degenerate, those four can hide a real Jahn–Teller distortion, and that cell's value may itself be too low. Neither cell's value is known to be right. This capture's own is the first cell's, so it and the distance, Huang–Rhys factor, barrier and emission that go with it can't be trusted. The zero-phonon line doesn't depend on it.", "charge_before": -1, "captures": "hole", "relaxation_energy_eV": 0.23, "mean_phonon_energy_meV": 21, "huang_rhys_factor": null, "classical_barrier_to_nonradiative_capture_eV": null, "emission_peak_if_radiative_eV": null, "emission_width_at_300_K_eV": null}}}}, "formation_energy_from_the_elements_in_mid_gap": {"about": "The guest comes from its element at 0 K, and any atom that it replaces returns to its own, so no compound limits their chemical potentials. The Fermi level is in the middle of HSE06's gap, and each method has its own lowest charge there. The elements have r²SCAN's structures and magnetic orders in each method, but for weak moments and moves worth under 0.05 eV, and any change that r²SCAN found in a larger supercell is added in each. Unless it's noted otherwise, the r²SCAN and rev-vdW-DF2 values are VASP's, shifted by our DFT code's difference from it on single points in r²SCAN. The HSE06 value comes from the same code and supercells as its levels, with no dispersion forces. The rev-vdW-DF2 value comes from single points in VASP on r²SCAN's structures and spins, at each charge within 0.5 eV of the lowest in r²SCAN. HSE06's and rev-vdW-DF2's formation energies haven't been checked against measurements. HSE06's value rests on elemental Ru, and a hybrid is poorly suited to a metal with partly filled d bands.", "r²SCAN": {"program": "VASP, shifted towards our DFT code", "charge": 0, "energy_eV": 1.18}, "HSE06": {"program": "our DFT code", "charge": 0, "energy_eV": 1.14, "by_charge_with_fermi_level_at_valence_band_top_eV": {"0": 1.14, "−1": 1.71}}, "rev-vdW-DF2": {"program": "VASP, shifted towards our DFT code", "charge": 0, "energy_eV": 1.24}, "agreement": {"on_the_sign": "they agree", "spread_eV": 0.1, "spread_as_percent_of_the_mean_size": 8}}, "explaining_quantities": {"about": "These are for the first supercell, and the charges that came out stable, except those whose energy is only an estimate. Each functional relaxes from the last one's structure, and stops once it's predicted to gain under 8 meV more (16 in r²SCAN, after its first step), so distances may be a few hundredths of an Å off its own minimum, or still the last one's. One k-point can split bonds that should be equal, by as much as 6% for a soft centre in a narrow gap, and so a splitting of that size doesn't show a real distortion. A guest's move off its site may be false too. Orbitals are Kohn–Sham ones at the supercell's one k-point, which misses the band edges, and count from that functional's own valence-band top with no correction for the cell's charge, so they aren't transition levels. The nearest atoms needn't all be bonded.", "host_band_edges_on_r²SCAN's_structure_with_the_mean_potentials_aligned": {"r²SCAN": {"valence_band_top_eV": 0.0, "conduction_band_bottom_eV": 0.39}, "HSE06": {"valence_band_top_eV": -0.14, "conduction_band_bottom_eV": 0.62}}, "host_static_permittivity_in_r²SCAN_principal_values": [17.6, 17.6, 17.6], "r²SCAN": {"moments_and_shares": "within VASP's atomic spheres", "nearest_atoms_of_the_replaced_atom_Å": {"Ge": [2.45, 2.45, 2.46, 2.46]}, "by_charge": {"0": {"nearest_atoms_Å": {"Ge": [2.39, 2.39, 2.39, 2.39]}, "guest_off_its_site_Å": 0.06, "largest_move_of_a_host_atom_Å": 0.11, "the_cell's_moment_μB": 0, "highest_filled_orbital": {"eV": -0.4, "percent_on_the_guest": 6}, "lowest_empty_orbital": {"eV": 0.41, "percent_on_the_guest": 41}}, "-1": {"nearest_atoms_Å": {"Ge": [2.36, 2.36, 2.36, 2.37]}, "guest_off_its_site_Å": 0.09, "largest_move_of_a_host_atom_Å": 0.15, "the_cell's_moment_μB": 1, "moment_on_the_guest_μB": 0.39, "highest_filled_orbital": {"eV": 0.07, "percent_on_the_guest": 39}, "lowest_empty_orbital": {"percent_on_the_guest": 39}}}}, "HSE06": {"moments_and_shares": "Hirshfeld's and Voronoi's, in our DFT code", "nearest_atoms_of_the_replaced_atom_Å": {"Ge": [2.45, 2.45, 2.46, 2.46]}, "by_charge": {"0": {"nearest_atoms_Å": {"Ge": [2.38, 2.38, 2.38, 2.38]}, "guest_off_its_site_Å": 0.08, "largest_move_of_a_host_atom_Å": 0.13, "the_cell's_moment_μB": 0, "highest_filled_orbital": {"eV": -0.48, "percent_on_the_guest": 3}, "lowest_empty_orbital": {"eV": 0.75, "percent_on_the_guest": 29}}, "-1": {"nearest_atoms_Å": {"Ge": [2.35, 2.36, 2.36, 2.36]}, "guest_off_its_site_Å": 0.1, "largest_move_of_a_host_atom_Å": 0.16, "the_cell's_moment_μB": 1, "moment_on_the_guest_μB": 0.45, "highest_filled_orbital": {"eV": -0.06, "percent_on_the_guest": 24}, "lowest_empty_orbital": {"eV": 0.91, "percent_on_the_guest": 26}}}}, "DD-RSH-CAM": {"moments_and_shares": "Hirshfeld's and Voronoi's, in our DFT code", "nearest_atoms_of_the_replaced_atom_Å": {"Ge": [2.45, 2.45, 2.46, 2.46]}, "by_charge": {"0": {"nearest_atoms_Å": {"Ge": [2.37, 2.37, 2.37, 2.37]}, "guest_off_its_site_Å": 0.09, "largest_move_of_a_host_atom_Å": 0.15, "the_cell's_moment_μB": 0, "highest_filled_orbital": {"eV": -0.45, "percent_on_the_guest": 4}, "lowest_empty_orbital": {"eV": 0.67, "percent_on_the_guest": 27}}, "-1": {"nearest_atoms_Å": {"Ge": [2.34, 2.35, 2.35, 2.36]}, "guest_off_its_site_Å": 0.09, "largest_move_of_a_host_atom_Å": 0.16, "the_cell's_moment_μB": 1, "moment_on_the_guest_μB": 0.51, "highest_filled_orbital": {"eV": -0.06, "percent_on_the_guest": 22}, "lowest_empty_orbital": {"eV": 0.82, "percent_on_the_guest": 25}}}}}, "structure": {"host": {"relaxed_in": "r²SCAN", "relaxed_by": "our DFT code", "origin_choice": 2, "cell": {"a": 5.676}, "sites": [["Ge", "8a", 0.125, 0.125, 0.125]], "starting_structure": "a measured one from the Crystallography Open Database"}, "defect_in_r²SCAN": {"supercell_vectors_Å": [[8.515, -8.515, 0.0], [8.515, 0.0, 8.515], [0.0, -8.515, 8.515]], "the_16_nearest_atoms_from_the_guest_by_charge_Å": {"0": [["Ge", -1.4, 1.4, 1.33], ["Ge", -1.35, -1.35, -1.43], ["Ge", 1.4, -1.4, 1.33], ["Ge", 1.35, 1.36, -1.42], ["Ge", -0.01, -2.84, 2.77], ["Ge", -2.84, 0.0, 2.77], ["Ge", 2.84, 0.01, 2.77], ["Ge", 0.02, 2.84, 2.77], ["Ge", -2.83, -2.83, -0.08], ["Ge", 2.83, 2.84, -0.09], ["Ge", 2.84, -2.84, -0.08], ["Ge", -2.84, 2.85, -0.08], ["Ge", 2.83, 0.0, -2.89], ["Ge", -2.83, 0.02, -2.89], ["Ge", 0.02, -2.83, -2.89], ["Ge", -0.02, 2.83, -2.89]], "-1": [["Ge", -1.43, -1.43, -1.21], ["Ge", -1.34, 1.32, 1.42], ["Ge", 1.33, -1.34, 1.41], ["Ge", 1.43, 1.42, -1.24], ["Ge", -0.02, -2.83, -2.72], ["Ge", 0.02, 2.83, -2.73], ["Ge", -2.84, -0.03, -2.72], ["Ge", 2.84, 0.03, -2.73], ["Ge", -2.83, 2.82, 0.07], ["Ge", 2.82, -2.83, 0.07], ["Ge", -0.01, 2.81, 2.9], ["Ge", 2.81, -0.02, 2.9], ["Ge", 0.01, -2.82, 2.9], ["Ge", -2.82, 0.01, 2.9], ["Ge", 2.86, 2.86, 0.08], ["Ge", -2.87, -2.88, 0.08]]}}}, "notes": {"on all the methods": ["Charges from 0 to −4 were calculated, in a supercell of 54 atoms whose images lie 12.0 Å apart. There, at one mean-value k-point, away from Γ, VASP relaxed 33 defect structures with PBEsol, and then, with r²SCAN, the best at each charge that the defect held. A relaxation stops, often at its first step in the second functional, once it is predicted to gain under 4 meV more in the first or 8 meV in the second (16 after its first step), and that gain is counted. One that runs out of steps may have up to 50 meV left. The size correction (after Kumagai and Oba) uses a static permittivity of 17.6. Across a direct gap of only 0.35 eV that permittivity may be too large, and so the correction too small. Of the structures in PBEsol, 12 began from random distortions, at charges of 0, −1 and −2. Where PBEsol left other forms near the best there, the lowest few were relaxed in r²SCAN too. Next, two in PBEsol began from the best structure of a nearby charge. Of the forms from PBEsol, the best with the guest on its site was also relaxed in r²SCAN, however high it lay, at −3 and −4. That stage lowered the first supercell's own state by 0.30 eV at −3.", "Only the nearest neighbours are listed, so longer bonds may be left out.", "Every value leaves out spin–orbit coupling, which in r²SCAN narrows the host's gap by 0.09 eV (26%).", "The host was relaxed with its symmetry kept. On a coarser k-mesh that both codes took, VASP's gap with the supercell's PAW files differs from our DFT code's in HSE06 by −0.033 eV (−4.3%), and in DD-RSH-CAM by −0.028 eV (−4.0%).", "DD-RSH-CAM's share of exact exchange comes from the electronic permittivity in r²SCAN, and wasn't made self-consistent. Fitted to the screening in the random-phase approximation on r²SCAN's bands, its inverse range is 1.20 Å⁻¹.", "On r²SCAN's lattice Ge's conduction-band bottom lies at Γ in r²SCAN, and in HSE06 the valleys at Γ and L are level to within 0.01 eV. A shallow donor's estimate takes the mass at Γ, which is much lighter, so it is too shallow.", "The search can still miss a lower structure. In 91 settled defects of a random sample, twelve further random starting structures at each charge that they held lowered the least energy at some Fermi level by over 0.1 eV in 11, in r²SCAN's first supercell. The median of those falls was 0.4 eV (17% of the gap), and the largest 1.9 eV. Counting unstable charges too, 27 of 424 states fell by over 0.1 eV. This record's values include no such further random structures.", "At a charge of −3, the search's last stage replaced its earlier state, for a gain of under 0.5 eV. That earlier state could still be the lower in a larger supercell or a hybrid.", "To scale any error here, 0.1 eV is 13% of this crystal's gap in HSE06. The tests and other runs of ours that the methods' notes cite mostly used earlier builds of the programs."], "on r²SCAN": ["Aligned by the mean electrostatic potential, HSE06's valence-band top lies 0.14 eV below r²SCAN's, and its conduction-band bottom 0.23 eV above r²SCAN's, whose gap is 0.39 eV with the supercell's settings. Unless it is said below, a deep level stays put while those edges move, so its depth changes by that edge's shift.", "With r²SCAN, VASP also relaxed the states that are stable or nearly so in a larger supercell, of 128 atoms whose images lie 16.1 Å apart, and corrected them likewise. That changed their energies by +0.04 eV at 0, +0.16 eV at −1 and +0.34 eV at −2. In that cell they and the perfect crystal were last relaxed with four k-points in place of one, which by itself changed their energies by up to 0.15 eV. The results include those changes, while the structures and the relaxation that follows a capture are the first cell's. Any other charge takes the change of the nearest one that was repeated. Counting from the valence-band top, the first cell alone gave (0/−1) at 0.45 eV; (−1/−2) at 0.70 eV. A still larger cell might move (0/−1) by up to as much again, either way.", "At a charge of −1, with one unpaired electron and 56% of the atoms' spin on one Ru, it has 4 Ge at 2.36 Å, where Ge had 4 Ge at 2.46 Å. At a charge of 0, it has 4 Ge at 2.39 Å, where Ge had 4 Ge at 2.46 Å.", "At a charge of −1 the defect can capture a hole from the valence-band top, which frees 0.58 eV. The atoms then move, by 2.9 amu^½ Å in mass-weighted distance, and give 0.17 eV to phonons. By the forces that set off that motion, the phonons' mean energy is 21 meV. Any error in HSE06's gap passes into these energies. This isn't the light of a transition within Ru's own d or f shells, which wasn't calculated. In our tests of an earlier version of this method in GaN, emission peaks were 0.15 to 0.9 eV too low, or 4 to 26% of its gap. In r²SCAN a larger supercell with four k-points makes the relaxation energy 76% lower. If the defect's level is nearly degenerate, those four can hide a real Jahn–Teller distortion, and that cell's value may itself be too low. Neither cell's value is known to be right. This capture's own is the first cell's, so it and the distance, Huang–Rhys factor, barrier and emission that go with it can't be trusted. The zero-phonon line doesn't depend on it.", "Where Ru has a partly filled d or f shell, its levels are less sure, since r²SCAN misplaces such a shell. No run was made at a positive charge, since the search stops where PBEsol shows no level of the defect's own for more holes, so such a state isn't ruled out.", "With the Fermi level at the valence-band top, the formation energy is 6.55 eV at a charge of −4. By these runs that charge is never stable, and in a larger cell the defect may not keep it.", "At a charge of −2 and −3, where it isn't stable, the last carriers may be the band's own, which only so small a cell holds near the defect. The level (0/−1) lies inside r²SCAN's own conduction band, and would leave the gap if it moved with that edge to HSE06's.", "The chemical potentials rest on energies at 0 K in r²SCAN, by our DFT code, of the elements, the host and any competing phases, each relaxed within its symmetry and searched for lower magnetic states in small cells. Those phases were picked from lists of known and predicted crystals by earlier calculations and learned potentials' estimates, so one may have been missed. Unmeasured cells that seem to be only the host with a little of the guest weren't counted."], "on HSE06": ["Our DFT code then relaxed the perfect cell and six of the defect's structures in HSE06, on the same lattice. The perfect cell's atoms hardly moved. The valence-band top is the perfect cell's highest level, moved by HSE06's step from its k-point to the true top, and the gap of 0.8 eV is HSE06's by our DFT code.", "At each structure's end our DFT code searched for a lower electronic state, with the net spin free. The atoms were held in that search, so it can miss a state that is lower only once they have moved. For the states that count it found none more than 0.03 eV lower.", "With r²SCAN, VASP also relaxed the states that are stable or nearly so in a larger supercell, of 128 atoms whose images lie 16.1 Å apart, and corrected them likewise. That changed their energies by +0.04 eV at 0, +0.16 eV at −1 and +0.34 eV at −2. In that cell they and the perfect crystal were last relaxed with four k-points in place of one, which by itself changed their energies by up to 0.15 eV. HSE06 wasn't run in that cell, and its energies at those charges are given the same changes. A still larger cell might move a level by up to as much again, either way. Any other charge takes the change of the nearest one that was repeated.", "As the Fermi level rises through the gap, the defect's charge goes from 0 to −1. (0/−1) lies 0.57 eV above the valence-band top and 0.19 eV below the conduction-band bottom. No positive state was found to be stable in the gap.", "Counting from the valence-band top, the study from r²SCAN's energies, in the same gap, has (0/−1) at 0.58 eV.", "At a charge of −1, with one unpaired electron and 44% of the atoms' spin on one Ru, it has 4 Ge at 2.36 Å, where Ge had 4 Ge at 2.46 Å. At a charge of 0, it has 4 Ge at 2.38 Å, where Ge had 4 Ge at 2.46 Å.", "The defect's own relaxation in HSE06 gained 0.00 eV at 0, 0.00 eV at −1, 0.01 eV at −2, 0.01 eV at −3 and 0.01 eV at −4.", "At a charge of −1 the defect can capture a hole from the valence-band top, which frees 0.57 eV. The atoms then move, by 3.3 amu^½ Å in mass-weighted distance, and give 0.22 eV to phonons. By the forces that set off that motion, the phonons' mean energy is 22 meV. Any error in HSE06's gap passes into these energies. This isn't the light of a transition within Ru's own d or f shells, which wasn't calculated. This hybrid's light, as it's calculated here, wasn't checked against measurement. In r²SCAN a larger supercell with four k-points makes the relaxation energy 76% lower. If the defect's level is nearly degenerate, those four can hide a real Jahn–Teller distortion, and that cell's value may itself be too low. Neither cell's value is known to be right. This capture's own is the first cell's, so it and the distance, Huang–Rhys factor, barrier and emission that go with it can't be trusted. The zero-phonon line doesn't depend on it.", "Where Ru has a partly filled d or f shell, its levels are less sure, since its starting structures and spins come from semilocal functionals, and a hybrid too can misplace such a shell. No run was made at a positive charge, since the search stops where PBEsol shows no level of the defect's own for more holes, so such a state isn't ruled out."], "on DD-RSH-CAM": ["Our DFT code then relaxed the perfect cell and six of the defect's structures in DD-RSH-CAM, on the same lattice. The perfect cell's atoms hardly moved. The valence-band top is the perfect cell's highest level, moved by DD-RSH-CAM's step from its k-point to the true top, and the gap of 0.7 eV is DD-RSH-CAM's by our DFT code. DD-RSH-CAM's share of exact exchange falls from 100% at short range to 6% at long range, which is the inverse of the crystal's electronic permittivity, and is half way between at 0.4 Å.", "At each structure's end our DFT code searched for a lower electronic state, with the net spin free. The atoms were held in that search, so it can miss a state that is lower only once they have moved. For the states that count it found none more than 0.03 eV lower.", "With r²SCAN, VASP also relaxed the states that are stable or nearly so in a larger supercell, of 128 atoms whose images lie 16.1 Å apart, and corrected them likewise. That changed their energies by +0.04 eV at 0, +0.16 eV at −1 and +0.34 eV at −2. In that cell they and the perfect crystal were last relaxed with four k-points in place of one, which by itself changed their energies by up to 0.15 eV. DD-RSH-CAM wasn't run in that cell, and its energies at those charges are given the same changes. A still larger cell might move a level by up to as much again, either way. Any other charge takes the change of the nearest one that was repeated.", "As the Fermi level rises through the gap, the defect's charge goes from 0 to −1. (0/−1) lies 0.53 eV above the valence-band top and 0.18 eV below the conduction-band bottom. No positive state was found to be stable in the gap.", "Counting from the valence-band top, the study from r²SCAN's energies, in HSE06's gap of 0.8 eV, has (0/−1) at 0.58 eV. That puts (0/−1) 0.18 eV below HSE06's conduction-band bottom.", "At a charge of −1, with one unpaired electron and 49% of the atoms' spin on one Ru, it has 4 Ge at 2.35 Å, where Ge had 4 Ge at 2.46 Å. At a charge of 0, it has 4 Ge at 2.37 Å, where Ge had 4 Ge at 2.46 Å.", "The defect's own relaxation in DD-RSH-CAM gained 0.01 eV at 0, 0.01 eV at −1, 0.02 eV at −2, 0.02 eV at −3 and 0.03 eV at −4.", "At a charge of −1 the defect can capture a hole from the valence-band top, which frees 0.53 eV. The atoms then move, by 3.4 amu^½ Å in mass-weighted distance, and give 0.23 eV to phonons. By the forces that set off that motion, the phonons' mean energy is 21 meV. Any error in DD-RSH-CAM's gap passes into these energies. This isn't the light of a transition within Ru's own d or f shells, which wasn't calculated. This hybrid's light, as it's calculated here, wasn't checked against measurement. In r²SCAN a larger supercell with four k-points makes the relaxation energy 76% lower. If the defect's level is nearly degenerate, those four can hide a real Jahn–Teller distortion, and that cell's value may itself be too low. Neither cell's value is known to be right. This capture's own is the first cell's, so it and the distance, Huang–Rhys factor, barrier and emission that go with it can't be trusted. The zero-phonon line doesn't depend on it.", "Where Ru has a partly filled d or f shell, its levels are less sure, since its starting structures and spins come from semilocal functionals, and a hybrid too can misplace such a shell. No run was made at a positive charge, since the search stops where PBEsol shows no level of the defect's own for more holes, so such a state isn't ruled out."]}, "run_times": ["HSE06 single point, with a search for lower states, in our DFT code (54 atoms): 199 s on 8 vCPUs (AMD EPYC).", "HSE06 relaxation, with a search for lower states, in our DFT code, 8 runs (54 atoms): 86 to 2,514 s each on 8 vCPUs (AMD EPYC, Intel Xeon).", "HSE06 band edges of the host in our DFT code (2 atoms): 5 s on 16 vCPUs (AMD EPYC).", "DD-RSH-CAM single point, with a search for lower states, in our DFT code (54 atoms): 235 s on 8 vCPUs (AMD EPYC).", "DD-RSH-CAM relaxation, with a search for lower states, in our DFT code, 8 runs (54 atoms): 99 to 1,764 s each on 8 vCPUs (AMD EPYC, Intel Xeon).", "DD-RSH-CAM band edges of the host in our DFT code (2 atoms): 5 s on 16 vCPUs (AMD EPYC).", "HSE06 single point, with a search for lower states, in our DFT code (54 atoms): 15 s on one H200.", "DD-RSH-CAM single point, with a search for lower states, in our DFT code (54 atoms): 19 s on one H200.", "HSE06 single point of a reference in our DFT code, 2 runs (2 atoms): 18 to 35 s each on 8 vCPUs (AMD EPYC).", "r²SCAN single point, with a search for lower states, in our DFT code, 3 runs (54 atoms): 52 to 147 s each on 8 vCPUs (AMD EPYC, Intel Xeon).", "r²SCAN single point of a reference in our DFT code, 2 runs (2 atoms): 3 to 6 s each on 8 vCPUs (AMD EPYC).", "G₀W₀ of the host in our DFT code (2 atoms): 4 s on 32 vCPUs (AMD EPYC).", "G₀W₀ of a doped supercell in our DFT code (54 atoms): 122 s on 16 vCPUs (Intel Xeon)."]}